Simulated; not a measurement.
{"material": "amorphous AlN on 3C-SiC", "family": "amorphous insulators on silicon, germanium and other cubic channels", "design": {"channel": "3C-SiC", "host": "Al", "guest": null, "share": 0.4, "nitrogen": 1}, "what": "one periodic stack of amorphous AlN and 3C-SiC(001), with two interfaces", "formula": "Al62C60N74O2Si70", "method": "A stack is periodic, with two abrupt interfaces on 3C-SiC(001), and has no native oxide, interlayer, hydrogen or fixed charge. Both of the channel's faces end in Si. The insulator has just enough extra anions to take the electrons of the faces' cut bonds. The insulator was melted and quenched between the faces by the learned potential PET-MAD, with every mass set to 25 u, under restraints that keep the channel whole, its back bonds free of anions, the anions apart and the film unpolarised. Then r²SCAN relaxed it for up to about eight steps at one k-point, with the channel's inner planes held, and lined up the two sides by the potentials at their atoms. The insulator's edges are medians over 6 cells of the glass alone, which PET-MAD quenched and r²SCAN relaxed. They are from PBE0 with 1/ε∞ of exact exchange, in one snapshot of PET-MAD's zero-point and 300 K vibrations. The channel's edges are HSE06's at r²SCAN's lattice, with the valence edge raised as spin–orbit coupling raises r²SCAN's. The code is our DFT code, but for the channel's lattice and spin–orbit shift and the glass's ε∞, which are VASP's.", "check_against_measurements": {"summary": "This method failed its check, against internal photoemission from one group on 12 channels and photoemission from seven groups on silicon. Between channels, a change in the insulator's conduction edge over the channel's valence edge was 0.68 eV off (root mean square), where 0.5 was allowed and predicting no change gives 0.70. A change of insulator was 0.69 eV off for electrons, against 0.64, and 0.87 for holes, against 0.92. Without silica, both were about twice as far off as predicting no change. Against internal photoemission, the conduction edges of insulators other than silica lay 0.5 eV too low on silicon, on average, and 0.5 eV too high on germanium. Barriers for holes were 0.7 eV too high on average, and Al₂O₃'s and HfO₂'s on silicon 0.9 to 2.3 eV too high. Nine of the alloy channels weren't compared, SiGe among them. The channel's gap, which the barrier for electrons subtracts, is unchecked, as are the density, the permittivity and the bonds.", "properties": {}}, "caveats": ["The potential feels no long-range field, and it sets where the ions near the interface end up, and so the interface's dipole. Melting eight pairs again in r²SCAN moved their mean barriers by up to 0.7 eV, and the standard errors leave that out.", "A stack has a gap if r²SCAN gives it over 0.3 eV at its one k-point. The others are averaged in, and the mean is unsound if they are the majority.", "By our own rule, a cell is partly crystallised if its cations' strongest Bragg peak is over half a perfect crystal's. Glassy ones have 0.15 to 0.4 of it, and some lie between.", "The hybrid's gaps of these glasses can miss those of real films by about 2 eV either way. Silica's is 9.9 eV against a measured 8.9 (Afanas'ev and Stesmans, 2000)."], "this_stack": {"electron_barrier_ev": 1.229, "hole_barrier_ev": 0.188, "r2scan_gap_at_one_k_point_ev": 1.508}, "mean_of_all_stacks": {"electron_barrier_ev": 1.843, "hole_barrier_ev": -0.426, "percent_with_a_gap": 70.0}, "partly_crystallised": false, "strongest_bragg_peak_of_the_cations": 0.269, "mean_atom_of_the_channel_faces": {"bonds_to_insulator_anions": 2.0, "bonds_to_insulator_cations": 0.25, "bonds_along_the_face": 0.0, "share_with_under_four_bonds": 0.0}, "largest_force_left_ev_angstrom": 0.082, "quench_ps": 13.8, "structure_from_learned_potential": {"lattice_angstrom": [[8.708, 4.354, 0.0], [-4.354, 8.708, 0.0], [0.0, 0.0, 31.878]], "sites_fractional": [["Si", 0.9631, 0.9922, 0.416], ["Si", 0.3342, 0.1201, 0.4132], ["Si", 0.212, 0.4034, 0.4116], ["Si", 0.5035, 0.5017, 0.4099], ["Si", 0.3965, 0.8006, 0.4092], ["Si", 0.6791, 0.8956, 0.4087], ["Si", 0.6315, 0.2095, 0.4059], ["Si", 0.9042, 0.3022, 0.4113], ["Si", 0.8014, 0.6022, 0.4114], ["Si", 0.0949, 0.7033, 0.4106], ["C", 0.2545, 0.2533, 0.3775], ["C", 0.3471, 0.9559, 0.3779], ["C", 0.4473, 0.6498, 0.3757], ["C", 0.5602, 0.358, 0.3744], ["C", 0.6565, 0.0493, 0.3732], ["C", 0.7452, 0.7453, 0.3756], ["C", 0.8568, 0.4527, 0.3772], ["C", 0.9512, 0.1486, 0.379], ["C", 0.0435, 0.8537, 0.3782], ["C", 0.1497, 0.5507, 0.378], ["Si", 0.1027, 0.1985, 0.3433], ["Si", 0.1968, 0.9034, 0.3432], ["Si", 0.2995, 0.5995, 0.3417], ["Si", 0.4057, 0.3026, 0.3417], ["Si", 0.5006, 0.0023, 0.3416], ["Si", 0.5982, 0.6984, 0.3412], ["Si", 0.7061, 0.4038, 0.3409], ["Si", 0.8038, 0.0988, 0.3409], ["Si", 0.8964, 0.7996, 0.3422], ["Si", 0.0022, 0.5014, 0.3418], ["C", 0.15, 0.05, 0.3073], ["C", 0.45, 0.15, 0.3073], ["C", 0.35, 0.45, 0.3073], ["C", 0.65, 0.55, 0.3073], ["C", 0.55, 0.85, 0.3073], ["C", 0.85, 0.95, 0.3073], ["C", 0.75, 0.25, 0.3073], ["C", 0.05, 0.35, 0.3073], ["C", 0.95, 0.65, 0.3073], ["C", 0.25, 0.75, 0.3073], ["Si", 0.0, 0.0, 0.2732], ["Si", 0.3, 0.1, 0.2732], ["Si", 0.2, 0.4, 0.2732], ["Si", 0.5, 0.5, 0.2732], ["Si", 0.4, 0.8, 0.2732], ["Si", 0.7, 0.9, 0.2732], ["Si", 0.6, 0.2, 0.2732], ["Si", 0.9, 0.3, 0.2732], ["Si", 0.8, 0.6, 0.2732], ["Si", 0.1, 0.7, 0.2732], ["C", 0.25, 0.25, 0.239], ["C", 0.35, 0.95, 0.239], ["C", 0.45, 0.65, 0.239], ["C", 0.55, 0.35, 0.239], ["C", 0.65, 0.05, 0.239], ["C", 0.75, 0.75, 0.239], ["C", 0.85, 0.45, 0.239], ["C", 0.95, 0.15, 0.239], ["C", 0.05, 0.85, 0.239], ["C", 0.15, 0.55, 0.239], ["Si", 0.1, 0.2, 0.2049], ["Si", 0.2, 0.9, 0.2049], ["Si", 0.3, 0.6, 0.2049], ["Si", 0.4, 0.3, 0.2049], ["Si", 0.5, 1.0, 0.2049], ["Si", 0.6, 0.7, 0.2049], ["Si", 0.7, 0.4, 0.2049], ["Si", 0.8, 0.1, 0.2049], ["Si", 0.9, 0.8, 0.2049], ["Si", 1.0, 0.5, 0.2049], ["C", 0.15, 0.05, 0.1707], ["C", 0.45, 0.15, 0.1707], ["C", 0.35, 0.45, 0.1707], ["C", 0.65, 0.55, 0.1707], ["C", 0.55, 0.85, 0.1707], ["C", 0.85, 0.95, 0.1707], ["C", 0.75, 0.25, 0.1707], ["C", 0.05, 0.35, 0.1707], ["C", 0.95, 0.65, 0.1707], ["C", 0.25, 0.75, 0.1707], ["Si", 0.0, 0.0, 0.1366], ["Si", 0.3, 0.1, 0.1366], ["Si", 0.2, 0.4, 0.1366], ["Si", 0.5, 0.5, 0.1366], ["Si", 0.4, 0.8, 0.1366], ["Si", 0.7, 0.9, 0.1366], ["Si", 0.6, 0.2, 0.1366], ["Si", 0.9, 0.3, 0.1366], ["Si", 0.8, 0.6, 0.1366], ["Si", 0.1, 0.7, 0.1366], ["C", 0.25, 0.25, 0.1024], ["C", 0.35, 0.95, 0.1024], ["C", 0.45, 0.65, 0.1024], ["C", 0.55, 0.35, 0.1024], ["C", 0.65, 0.05, 0.1024], ["C", 0.75, 0.75, 0.1024], ["C", 0.85, 0.45, 0.1024], ["C", 0.95, 0.15, 0.1024], ["C", 0.05, 0.85, 0.1024], ["C", 0.15, 0.55, 0.1024], ["Si", 0.1, 0.1989, 0.0681], ["Si", 0.2021, 0.8971, 0.0694], ["Si", 0.3003, 0.5994, 0.0681], ["Si", 0.3988, 0.3031, 0.068], ["Si", 0.4966, 0.0057, 0.0682], ["Si", 0.5978, 0.7052, 0.0682], ["Si", 0.7016, 0.404, 0.0672], ["Si", 0.7997, 0.1, 0.0687], ["Si", 0.8991, 0.7967, 0.0697], ["Si", 0.9964, 0.4983, 0.067], ["C", 0.1526, 0.0447, 0.0362], ["C", 0.4456, 0.1561, 0.0325], ["C", 0.3501, 0.4507, 0.0327], ["C", 0.6497, 0.559, 0.0325], ["C", 0.5436, 0.8583, 0.0336], ["C", 0.8439, 0.944, 0.0368], ["C", 0.7503, 0.2517, 0.0322], ["C", 0.0465, 0.3482, 0.0315], ["C", 0.9481, 0.6514, 0.0339], ["C", 0.2498, 0.7487, 0.0345], ["Si", 0.0058, 0.967, 0.0062], ["Si", 0.2906, 0.1054, 0.9992], ["Si", 0.1983, 0.4007, 0.9974], ["Si", 0.4993, 0.5078, 0.9993], ["Si", 0.3914, 0.8092, 0.0001], ["Si", 0.6922, 0.917, 0.0009], ["Si", 0.5952, 0.2125, 0.9993], ["Si", 0.9084, 0.265, 0.9973], ["Si", 0.7934, 0.6304, 0.9982], ["Si", 0.1022, 0.6885, 0.9994], ["Al", 0.2816, 0.3087, 0.7587], ["Al", 0.8335, 0.6569, 0.5437], ["N", 0.9548, 0.1002, 0.9778], ["Al", 0.305, 0.5059, 0.8376], ["Al", 0.8871, 0.3328, 0.5679], ["N", 0.9371, 0.7996, 0.8825], ["N", 0.071, 0.6757, 0.67], ["N", 0.2312, 0.7613, 0.8965], ["Al", 0.2981, 0.9705, 0.7202], ["Al", 0.3808, 0.1618, 0.841], ["N", 0.241, 0.7668, 0.4406], ["Al", 0.3453, 0.2805, 0.6349], ["N", 0.7609, 0.9771, 0.5995], ["N", 0.5367, 0.6567, 0.7253], ["N", 0.8479, 0.7951, 0.7336], ["Al", 0.6603, 0.8023, 0.6158], ["Al", 0.2235, 0.6651, 0.7786], ["N", 0.3458, 0.3889, 0.582], ["Al", 0.073, 0.1913, 0.9367], ["Al", 0.0425, 0.3144, 0.6346], ["Al", 0.8965, 0.8433, 0.4838], ["Al", 0.9535, 0.9838, 0.8649], ["N", 0.1326, 0.586, 0.8247], ["N", 0.895, 0.2095, 0.6196], ["N", 0.5084, 0.8709, 0.8949], ["N", 0.891, 0.2871, 0.9414], ["N", 0.8458, 0.4702, 0.5191], ["N", 0.094, 0.9332, 0.5985], ["Al", 0.9383, 0.5867, 0.6354], ["Al", 0.3575, 0.5443, 0.6171], ["Al", 0.9367, 0.014, 0.6216], ["Al", 0.7004, 0.1659, 0.6254], ["N", 0.0757, 0.2388, 0.5425], ["Al", 0.2109, 0.941, 0.4719], ["Al", 0.8392, 0.7051, 0.9203], ["Al", 0.7944, 0.9679, 0.6967], ["N", 0.5257, 0.3419, 0.5062], ["Al", 0.572, 0.7305, 0.9294], ["Al", 0.5941, 0.7176, 0.4802], ["N", 0.2499, 0.507, 0.7443], ["Al", 0.2945, 0.6085, 0.9276], ["N", 0.5617, 0.0616, 0.5194], ["N", 0.8442, 0.5536, 0.9545], ["N", 0.7694, 0.0403, 0.8822], ["Al", 0.8129, 0.1025, 0.9357], ["N", 0.0348, 0.0037, 0.4672], ["Al", 0.1941, 0.801, 0.6372], ["N", 0.4519, 0.6425, 0.5115], ["Al", 0.4412, 0.7108, 0.5677], ["N", 1.0, 0.7303, 0.5237], ["N", 0.6539, 0.8493, 0.806], ["Al", 0.4224, 0.0066, 0.6232], ["N", 0.7306, 0.7908, 0.5156], ["N", 0.4995, 0.1624, 0.6479], ["N", 0.2683, 0.8664, 0.5211], ["N", 0.3571, 0.4555, 0.4386], ["Al", 0.4786, 0.0195, 0.9284], ["N", 0.1796, 0.1887, 0.6406], ["N", 0.2771, 0.1212, 0.4672], ["Al", 0.0263, 0.8155, 0.7109], ["N", 0.5583, 0.3646, 0.9691], ["Al", 0.1674, 0.1132, 0.5848], ["N", 0.4439, 0.661, 0.9685], ["Al", 0.422, 0.4959, 0.7149], ["Al", 0.156, 0.9869, 0.787], ["Al", 0.1529, 0.5015, 0.6947], ["N", 0.7283, 0.7825, 0.9681], ["N", 0.33, 0.9874, 0.8204], ["N", 0.6524, 0.5549, 0.444], ["Al", 0.1346, 0.802, 0.5586], ["N", 0.981, 0.9874, 0.6817], ["Al", 0.5003, 0.2806, 0.562], ["N", 0.4716, 0.3181, 0.7345], ["N", 0.3934, 0.4973, 0.8918], ["N", 0.6729, 0.8351, 0.6718], ["N", 0.3351, 0.327, 0.8147], ["N", 0.0894, 0.0558, 0.8996], ["Al", 0.545, 0.1655, 0.7056], ["N", 0.3402, 0.9588, 0.9682], ["Al", 0.362, 0.8262, 0.8547], ["N", 0.0188, 0.4592, 0.5978], ["N", 0.4592, 0.168, 0.8951], ["Al", 0.4101, 0.9791, 0.5419], ["Al", 0.6695, 0.4953, 0.6184], ["Al", 0.0896, 0.152, 0.6942], ["Al", 0.5503, 0.6705, 0.786], ["Al", 0.6728, 0.9491, 0.5477], ["N", 0.488, 0.9894, 0.7325], ["N", 0.6608, 0.3594, 0.8861], ["N", 0.0555, 0.8356, 0.9732], ["N", 0.352, 0.1105, 0.5771], ["O", 0.8052, 0.6629, 0.5996], ["N", 0.5356, 0.6204, 0.6113], ["Al", 0.5208, 0.9925, 0.79], ["Al", 0.8338, 0.3263, 0.6864], ["N", 0.6717, 0.3268, 0.5899], ["N", 0.3841, 0.6867, 0.814], ["N", 0.6435, 0.0655, 0.9684], ["N", 0.9516, 0.6503, 0.4421], ["N", 0.7797, 0.51, 0.6688], ["Al", 0.1006, 0.1825, 0.4865], ["Al", 0.7625, 0.4117, 0.9304], ["Al", 0.6779, 0.858, 0.8646], ["N", 0.0219, 0.3467, 0.6929], ["N", 0.7609, 0.27, 0.4411], ["N", 0.5385, 0.8392, 0.4384], ["Al", 0.8379, 0.8669, 0.7862], ["Al", 0.6144, 0.5204, 0.8595], ["Al", 0.4805, 0.3448, 0.9134], ["N", 0.2285, 0.2471, 0.9692], ["N", 0.1923, 0.5162, 0.5081], ["Al", 0.3861, 0.4644, 0.497], ["N", 0.7354, 0.1608, 0.6943], ["N", 0.57, 0.162, 0.8127], ["N", 0.8156, 0.9312, 0.4382], ["Al", 0.4774, 0.1714, 0.4837], ["N", 0.165, 0.5507, 0.9691], ["N", 0.2013, 0.1293, 0.7415], ["Al", 0.7215, 0.6737, 0.7033], ["Al", 0.7003, 0.4004, 0.4832], ["Al", 0.0087, 0.5572, 0.4935], ["N", 0.6844, 0.6685, 0.8876], ["Al", 0.5025, 0.8297, 0.6975], ["Al", 0.082, 0.7046, 0.8627], ["Al", 0.5306, 0.3365, 0.7902], ["N", 0.3211, 0.454, 0.6655], ["Al", 0.1668, 0.4134, 0.5583], ["O", 0.0599, 0.3339, 0.4413], ["N", 0.339, 0.8903, 0.666], ["Al", 0.6461, 0.1805, 0.8646], ["Al", 0.2759, 0.6918, 0.4953], ["N", 0.6081, 0.5012, 0.804], ["N", 0.4921, 0.1581, 0.4294], ["Al", 0.1533, 0.9017, 0.9269], ["N", 0.98, 0.9673, 0.8081], ["N", 0.1803, 0.8357, 0.7479], ["N", 0.2601, 0.6923, 0.5926], ["N", 0.5137, 0.879, 0.5823]]}, "structure_after_r2scan": {"lattice_angstrom": [[8.708, 4.354, 0.0], [-4.354, 8.708, 0.0], [0.0, 0.0, 31.878]], "sites_fractional": [["Si", 0.9638, 0.9902, 0.4155], ["Si", 0.3342, 0.1193, 0.4128], ["Si", 0.2127, 0.4024, 0.4107], ["Si", 0.5041, 0.5007, 0.4092], ["Si", 0.3973, 0.7999, 0.4086], ["Si", 0.6802, 0.8945, 0.4084], ["Si", 0.6311, 0.2085, 0.4056], ["Si", 0.9044, 0.3004, 0.4106], ["Si", 0.8019, 0.6009, 0.4109], ["Si", 0.0952, 0.7021, 0.41], ["C", 0.2545, 0.2522, 0.3771], ["C", 0.3473, 0.9554, 0.3776], ["C", 0.4478, 0.6492, 0.3752], ["C", 0.5607, 0.3573, 0.374], ["C", 0.6566, 0.0485, 0.3731], ["C", 0.7456, 0.7445, 0.3752], ["C", 0.8571, 0.4517, 0.3768], ["C", 0.9513, 0.1472, 0.3785], ["C", 0.0441, 0.853, 0.3778], ["C", 0.15, 0.55, 0.3775], ["Si", 0.1025, 0.1981, 0.3431], ["Si", 0.197, 0.903, 0.3431], ["Si", 0.2998, 0.5992, 0.3416], ["Si", 0.4057, 0.3023, 0.3417], ["Si", 0.5007, 0.0024, 0.3416], ["Si", 0.5986, 0.6982, 0.3411], ["Si", 0.7061, 0.4036, 0.3408], ["Si", 0.8037, 0.098, 0.3409], ["Si", 0.8967, 0.7995, 0.3421], ["Si", 0.0023, 0.5011, 0.3418], ["C", 0.15, 0.05, 0.3073], ["C", 0.45, 0.15, 0.3073], ["C", 0.35, 0.45, 0.3073], ["C", 0.65, 0.55, 0.3073], ["C", 0.55, 0.85, 0.3073], ["C", 0.85, 0.95, 0.3073], ["C", 0.75, 0.25, 0.3073], ["C", 0.05, 0.35, 0.3073], ["C", 0.95, 0.65, 0.3073], ["C", 0.25, 0.75, 0.3073], ["Si", 0.0, 0.0, 0.2732], ["Si", 0.3, 0.1, 0.2732], ["Si", 0.2, 0.4, 0.2732], ["Si", 0.5, 0.5, 0.2732], ["Si", 0.4, 0.8, 0.2732], ["Si", 0.7, 0.9, 0.2732], ["Si", 0.6, 0.2, 0.2732], ["Si", 0.9, 0.3, 0.2732], ["Si", 0.8, 0.6, 0.2732], ["Si", 0.1, 0.7, 0.2732], ["C", 0.25, 0.25, 0.239], ["C", 0.35, 0.95, 0.239], ["C", 0.45, 0.65, 0.239], ["C", 0.55, 0.35, 0.239], ["C", 0.65, 0.05, 0.239], ["C", 0.75, 0.75, 0.239], ["C", 0.85, 0.45, 0.239], ["C", 0.95, 0.15, 0.239], ["C", 0.05, 0.85, 0.239], ["C", 0.15, 0.55, 0.239], ["Si", 0.1, 0.2, 0.2049], ["Si", 0.2, 0.9, 0.2049], ["Si", 0.3, 0.6, 0.2049], ["Si", 0.4, 0.3, 0.2049], ["Si", 0.5, 1.0, 0.2049], ["Si", 0.6, 0.7, 0.2049], ["Si", 0.7, 0.4, 0.2049], ["Si", 0.8, 0.1, 0.2049], ["Si", 0.9, 0.8, 0.2049], ["Si", 1.0, 0.5, 0.2049], ["C", 0.15, 0.05, 0.1707], ["C", 0.45, 0.15, 0.1707], ["C", 0.35, 0.45, 0.1707], ["C", 0.65, 0.55, 0.1707], ["C", 0.55, 0.85, 0.1707], ["C", 0.85, 0.95, 0.1707], ["C", 0.75, 0.25, 0.1707], ["C", 0.05, 0.35, 0.1707], ["C", 0.95, 0.65, 0.1707], ["C", 0.25, 0.75, 0.1707], ["Si", 0.0, 0.0, 0.1366], ["Si", 0.3, 0.1, 0.1366], ["Si", 0.2, 0.4, 0.1366], ["Si", 0.5, 0.5, 0.1366], ["Si", 0.4, 0.8, 0.1366], ["Si", 0.7, 0.9, 0.1366], ["Si", 0.6, 0.2, 0.1366], ["Si", 0.9, 0.3, 0.1366], ["Si", 0.8, 0.6, 0.1366], ["Si", 0.1, 0.7, 0.1366], ["C", 0.25, 0.25, 0.1024], ["C", 0.35, 0.95, 0.1024], ["C", 0.45, 0.65, 0.1024], ["C", 0.55, 0.35, 0.1024], ["C", 0.65, 0.05, 0.1024], ["C", 0.75, 0.75, 0.1024], ["C", 0.85, 0.45, 0.1024], ["C", 0.95, 0.15, 0.1024], ["C", 0.05, 0.85, 0.1024], ["C", 0.15, 0.55, 0.1024], ["Si", 0.0999, 0.1978, 0.0679], ["Si", 0.2025, 0.8964, 0.0693], ["Si", 0.3007, 0.5983, 0.0678], ["Si", 0.3991, 0.3018, 0.0677], ["Si", 0.497, 0.0042, 0.0679], ["Si", 0.598, 0.7037, 0.0681], ["Si", 0.7014, 0.4026, 0.0671], ["Si", 0.8001, 0.0987, 0.0685], ["Si", 0.8988, 0.7961, 0.0696], ["Si", 0.9964, 0.4975, 0.067], ["C", 0.1528, 0.0431, 0.036], ["C", 0.4459, 0.1543, 0.0321], ["C", 0.3501, 0.4483, 0.0324], ["C", 0.6484, 0.5566, 0.0326], ["C", 0.5437, 0.8562, 0.0333], ["C", 0.8441, 0.9423, 0.0364], ["C", 0.7501, 0.2497, 0.0322], ["C", 0.0459, 0.3466, 0.0317], ["C", 0.9469, 0.6504, 0.034], ["C", 0.2497, 0.7475, 0.0344], ["Si", 0.0062, 0.9657, 0.0059], ["Si", 0.2904, 0.1039, 0.999], ["Si", 0.1968, 0.3985, 0.9975], ["Si", 0.4993, 0.5044, 0.9989], ["Si", 0.392, 0.8058, 0.9999], ["Si", 0.6928, 0.9124, 0.0005], ["Si", 0.5962, 0.2092, 0.999], ["Si", 0.908, 0.2635, 0.997], ["Si", 0.7922, 0.6265, 0.9986], ["Si", 0.1007, 0.6878, 0.9997], ["Al", 0.2831, 0.3023, 0.7587], ["Al", 0.8333, 0.6514, 0.5435], ["N", 0.9555, 0.0987, 0.9775], ["Al", 0.3019, 0.4974, 0.8394], ["Al", 0.8869, 0.3272, 0.5667], ["N", 0.9288, 0.7916, 0.8807], ["N", 0.0716, 0.6705, 0.6692], ["N", 0.2301, 0.7583, 0.8964], ["Al", 0.2997, 0.9646, 0.7198], ["Al", 0.385, 0.1538, 0.8403], ["N", 0.2419, 0.765, 0.4398], ["Al", 0.3437, 0.2791, 0.6355], ["N", 0.7603, 0.9657, 0.5989], ["N", 0.5358, 0.6521, 0.7251], ["N", 0.8501, 0.7909, 0.7333], ["Al", 0.657, 0.796, 0.6157], ["Al", 0.2248, 0.657, 0.779], ["N", 0.344, 0.387, 0.5823], ["Al", 0.0722, 0.1888, 0.9362], ["Al", 0.0367, 0.3046, 0.6337], ["Al", 0.8966, 0.8386, 0.4832], ["Al", 0.9557, 0.9776, 0.8655], ["N", 0.1304, 0.5811, 0.8249], ["N", 0.8979, 0.1965, 0.6141], ["N", 0.5122, 0.863, 0.8946], ["N", 0.8875, 0.2832, 0.9409], ["N", 0.8462, 0.4661, 0.5181], ["N", 0.097, 0.9286, 0.5976], ["Al", 0.9392, 0.5801, 0.6352], ["Al", 0.358, 0.5416, 0.617], ["Al", 0.9367, 0.0052, 0.6198], ["Al", 0.7034, 0.1637, 0.6251], ["N", 0.0798, 0.236, 0.5412], ["Al", 0.2116, 0.9382, 0.4713], ["Al", 0.8401, 0.697, 0.9209], ["Al", 0.7959, 0.9626, 0.696], ["N", 0.5247, 0.3363, 0.5061], ["Al", 0.5714, 0.7201, 0.9285], ["Al", 0.5942, 0.7142, 0.4794], ["N", 0.2478, 0.499, 0.7442], ["Al", 0.2876, 0.6033, 0.9284], ["N", 0.5621, 0.048, 0.5164], ["N", 0.8397, 0.5458, 0.9552], ["N", 0.7714, 0.0339, 0.8824], ["Al", 0.8131, 0.0977, 0.9357], ["N", 0.0356, 0.0007, 0.4665], ["Al", 0.1951, 0.7967, 0.6365], ["N", 0.4524, 0.6384, 0.5108], ["Al", 0.4402, 0.7067, 0.5671], ["N", 0.9993, 0.7261, 0.5234], ["N", 0.6566, 0.8408, 0.8058], ["Al", 0.4223, 0.0046, 0.6225], ["N", 0.7312, 0.784, 0.5147], ["N", 0.4987, 0.16, 0.6473], ["N", 0.2684, 0.8624, 0.5202], ["N", 0.3579, 0.4543, 0.4377], ["Al", 0.4827, 0.0131, 0.9279], ["N", 0.1794, 0.1851, 0.6398], ["N", 0.2777, 0.1186, 0.4665], ["Al", 0.0285, 0.8104, 0.7105], ["N", 0.5634, 0.3621, 0.968], ["Al", 0.169, 0.1098, 0.584], ["N", 0.4427, 0.6565, 0.9682], ["Al", 0.4212, 0.491, 0.715], ["Al", 0.1589, 0.9782, 0.787], ["Al", 0.1532, 0.4954, 0.6941], ["N", 0.7271, 0.7768, 0.9678], ["N", 0.3338, 0.9785, 0.8199], ["N", 0.6527, 0.553, 0.4432], ["Al", 0.1356, 0.7975, 0.5579], ["N", 0.9815, 0.9816, 0.6804], ["Al", 0.4974, 0.2822, 0.5629], ["N", 0.4712, 0.3127, 0.7341], ["N", 0.3704, 0.4815, 0.8944], ["N", 0.6737, 0.8299, 0.6716], ["N", 0.34, 0.3213, 0.8146], ["N", 0.0922, 0.0505, 0.8999], ["Al", 0.5447, 0.1607, 0.7049], ["N", 0.3397, 0.9557, 0.9673], ["Al", 0.3654, 0.8169, 0.8546], ["N", 0.0172, 0.4522, 0.5974], ["N", 0.4642, 0.1612, 0.8944], ["Al", 0.4108, 0.9746, 0.5411], ["Al", 0.6714, 0.4946, 0.6182], ["Al", 0.0905, 0.1449, 0.6933], ["Al", 0.5523, 0.6623, 0.7857], ["Al", 0.6707, 0.9407, 0.5473], ["N", 0.4897, 0.9847, 0.7319], ["N", 0.6616, 0.3532, 0.8853], ["N", 0.0559, 0.8344, 0.9728], ["N", 0.3545, 0.1091, 0.5756], ["O", 0.8042, 0.6523, 0.5993], ["N", 0.5357, 0.6179, 0.6108], ["Al", 0.5233, 0.9842, 0.7895], ["Al", 0.831, 0.3287, 0.69], ["N", 0.6711, 0.3258, 0.5902], ["N", 0.3866, 0.6749, 0.8143], ["N", 0.6438, 0.061, 0.9683], ["N", 0.9519, 0.6494, 0.4415], ["N", 0.7795, 0.5073, 0.6695], ["Al", 0.1022, 0.1798, 0.4857], ["Al", 0.7515, 0.4041, 0.9328], ["Al", 0.6849, 0.8493, 0.8646], ["N", 0.0196, 0.3392, 0.6918], ["N", 0.7612, 0.2685, 0.4404], ["N", 0.5395, 0.8366, 0.4375], ["Al", 0.8406, 0.8596, 0.7863], ["Al", 0.6524, 0.5097, 0.855], ["Al", 0.4783, 0.3411, 0.9115], ["N", 0.2274, 0.2445, 0.9693], ["N", 0.1931, 0.5131, 0.5073], ["Al", 0.3863, 0.4604, 0.4961], ["N", 0.7368, 0.1589, 0.6924], ["N", 0.5723, 0.1542, 0.8123], ["N", 0.8166, 0.9293, 0.4379], ["Al", 0.4777, 0.1656, 0.4834], ["N", 0.1605, 0.5491, 0.97], ["N", 0.202, 0.1226, 0.741], ["Al", 0.7217, 0.6701, 0.7035], ["Al", 0.6994, 0.3976, 0.4826], ["Al", 0.0093, 0.5546, 0.493], ["N", 0.6862, 0.6584, 0.8872], ["Al", 0.5031, 0.8248, 0.697], ["Al", 0.08, 0.7029, 0.8622], ["Al", 0.5319, 0.3294, 0.7899], ["N", 0.3219, 0.4518, 0.6654], ["Al", 0.1672, 0.4097, 0.558], ["O", 0.0603, 0.3313, 0.4399], ["N", 0.3399, 0.8867, 0.6653], ["Al", 0.6472, 0.1721, 0.8645], ["Al", 0.2775, 0.6889, 0.4944], ["N", 0.6226, 0.4924, 0.8008], ["N", 0.4913, 0.1587, 0.4288], ["Al", 0.1655, 0.9024, 0.9286], ["N", 0.9836, 0.9581, 0.8086], ["N", 0.1832, 0.8288, 0.7475], ["N", 0.2603, 0.6877, 0.5917], ["N", 0.512, 0.8747, 0.5818]]}, "definitions": "The barrier for holes is the channel's valence edge less the insulator's, and that for electrons is the insulator's conduction edge less the channel's. By our own rule, the glass's valence edge passes over one filled level for every 20 anions, which in oxides usually puts it 0.2 to 0.7 eV under the highest, and with nitrogen can put it further. Its conduction edge passes over up to as many empty levels that are spread over fewer than ten atoms.", "run_times": ["r²SCAN and HSE06 on the channel's crystal in our DFT code (8 atoms): 9 s on 16 vCPUs (AMD EPYC).", "melt, quench and vibrations of the glass with PET-MAD, 6 runs (142 atoms): 3,089 to 3,964 s each on 4 vCPUs (AMD EPYC).", "r²SCAN relaxation of the glass in our DFT code, 6 runs (142 atoms): 77 to 174 s each on 16 vCPUs (AMD EPYC, Intel Xeon).", "levels of the glass in our DFT code, once with HSE06 and twice with dielectric-dependent PBE0, 6 runs (142 atoms): 147 to 551 s each on 16 vCPUs (AMD EPYC, Intel Xeon).", "melt and quench of the insulator on the channel with PET-MAD, 10 runs (268 atoms): 891 to 1,949 s each on 16 vCPUs (AMD EPYC, Intel Xeon).", "r²SCAN relaxation of the stack in our DFT code, 10 runs (268 atoms): 69 to 208 s each on 16 vCPUs (AMD EPYC, Intel Xeon)."]}